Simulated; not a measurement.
{"formula": "Cs5TlPb8", "space_group": "R-3m", "property": "Bader charges", "method": {"name": "r²SCAN, with Bader's analysis of the density", "program": "our DFT code", "known_error": "In our tests on over 100 crystals, our DFT code's and VASP's mean charges of an element differed by 0.01 e in the median, and by about 0.3 e at most, in perchlorates, where our DFT code's match a calculation with all the electrons."}, "notes": ["Sites are numbered by element in the order of the structure's list, and are given only where an element's atoms differ by 0.05 e or more.", "A Bader charge is not an oxidation state: in a salt it's usually smaller, and in an alloy it also counts how the atoms share the space.", "Our own script averages the atoms' charges, and gives any maximum of the density on a bond between two like atoms of a non-metal or metalloid to those atoms.", "The values leave out spin–orbit coupling.", "The remaining notes are on the crystal's structure and ground state.", "The ground state's two gaps alone don't show whether spin–orbit coupling has inverted the bands.", "Without spin–orbit coupling, the gap in r²SCAN of a compound of Pb, Bi or Po can be far wider than the real one, as it is in PbTe and Bi₂Te₃."], "values": {"mean_charges_e": {"Cs": 0.7, "Tl": -0.21, "Pb": -0.41}, "charges_of_unlike_sites_e": {"Cs1": 0.75, "Cs2": 0.68, "Cs3": 0.69, "Pb1": -0.55, "Pb2": -0.36}, "mean_basin_volumes_Å3": {"Cs": 43.6, "Tl": 34.5, "Pb": 47.0}}, "structure": {"cell": {"a": 7.384, "c": 39.935}, "sites": [["Cs", "3a", 0, 0, 0], ["Cs", "6c", 0, 0, 0.1795], ["Cs", "6c", 0, 0, 0.2797], ["Tl", "3b", 0, 0, 0.5], ["Pb", "6c", 0, 0, 0.376], ["Pb", "18h", 0.1487, 0.8513, 0.5648]], "relaxed_in": "r²SCAN", "starting_structure": "a calculated one, made by putting other elements into a structure from the Materials Project or the Crystallography Open Database and relaxing it with the learned potential PET-OMat"}, "ground_state": {"method": "r²SCAN", "program": "our DFT code", "energy_above_hull_meV_per_atom": 14, "magnetic_order": "none"}, "run_times": {"this_property": ["Our DFT code, r²SCAN single point with Bader charges (14 atoms, 64 k-points): 41 s on 4 vCPUs (Intel Xeon)."]}}